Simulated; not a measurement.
{"formula": "Zr8CN2", "space_group": "C2/m", "property": "relaxed structure and formation energy", "method": {"name": "r²SCAN", "program": "dft", "known_error": "On alloys and other crystals with few anions or none in our tests, it missed measured formation enthalpies by 0.05 eV per atom and volumes by 1.5% on average. Its competing phases and elements may have used any of our builds. Put on one zero, their energies agreed within 0.13 meV per atom in nine of ten, but about one magnetic run in fifty ended in another state."}, "notes": ["A learned potential took the relaxation's first steps, and DFT finished it. No distortion of lower symmetry was looked for, except any that an order of spins or orbitals brings, so the crystal may be unstable against one.", "The hull is built from a list of measured and predicted phases of these elements, in the same method. Most of those were relaxed by a learned potential and then loosely by DFT, which in a few left the potential's cell as it was.", "In our tests the cohesive energies of 22 transition metals missed by 0.4 eV per atom on average, and a compound carries its elements' errors in proportion.", "The states at the Fermi level are averaged over about 0.1 eV.", "A label such as Zr1 counts that element's sites, in the structure's order.", "The formation energy is relative to ω-Zr (lower in r²SCAN than its usual form), graphite and N₂ molecules.", "Our list of phases has no other structure of this formula, so none was compared."], "structure": {"cell": {"a": 10.392, "b": 7.702, "c": 4.95, "beta": 90.68}, "sites": [["Zr", "4i", 0.1779, 0, 0.742], ["Zr", "4i", 0.3937, 0, 0.248], ["Zr", "8j", 0.1036, 0.21, 0.2399], ["C", "2a", 0, 0, 0], ["N", "4i", 0.3897, 0, 0.7476]], "relaxed_in": "r²SCAN", "before_relaxation": {"source": "a calculated one from the Alexandria database", "space_group": "C2/m", "cell": {"a": 10.407, "b": 7.743, "c": 4.954, "beta": 90.89}, "sites": [["Zr", "4i", 0.1772, 0, 0.7404], ["Zr", "4i", 0.3928, 0, 0.2481], ["Zr", "8j", 0.1048, 0.2099, 0.2402], ["C", "2a", 0, 0, 0], ["N", "4i", 0.3901, 0, 0.745]]}}, "values": {"formation_energy_eV_per_atom": -0.882, "energy_above_hull_meV_per_atom": 80, "cohesive_energy_eV_per_atom": 6.58, "band_gap_eV": 0.0, "states_at_fermi_level_per_eV_per_atom": 0.42, "unenhanced_sommerfeld_coefficient_mJ_per_K2_per_mol_of_atoms": 1.0, "density_g_per_cm3": 6.45, "volume_Å3_per_atom": 18.01, "magnetic_order": "none", "dimensions_of_bonding": 3, "is_polar": false, "nearest_neighbours_Å": {"Zr–N": 2.2, "Zr–C": 2.26}, "neighbours": {"Zr1": "1 N at 2.20 Å, 1 C at 2.26 Å (N–Zr–C 145°) and 10 Zr at 3.05 to 3.34 Å", "Zr2": "3 N (1 at 2.25, 1 at 2.47 and 1 at 2.48 Å) and 12 Zr at 3.12 to 3.42 Å", "Zr3": "1 N at 2.24 Å, 1 C at 2.27 Å (N–Zr–C 138°) and 11 Zr at 3.05 to 3.42 Å", "C": "6 Zr (2 at 2.26 and 4 at 2.27 Å) [CZr₆ octahedron, angles 85 to 95°]", "N": "6 Zr at 2.20 to 2.48 Å [NZr₆ octahedron, uneven bonds]"}, "lowest_mixture_of_other_formulas": [{"formula": "Zr4N", "space_group": "Cmce", "share_of_atoms": 0.606, "formation_energy_eV_per_atom": -0.83, "structure_is_from": "Alexandria"}, {"formula": "Zr6C3N", "space_group": "C2/m", "share_of_atoms": 0.303, "formation_energy_eV_per_atom": -1.103, "structure_is_from": "our own calculations"}, {"formula": "Zr2N", "space_group": "P4_2/mnm", "share_of_atoms": 0.091, "formation_energy_eV_per_atom": -1.38, "structure_is_from": "the Materials Project"}], "energy_above_that_mixture_meV_per_atom": 80}, "notes_on_the_results": {"notes": ["Through their 1 C and 1 N, Zr1 and Zr3 each share corners with 10 Zr (Zr–C/N–Zr 85 to 180°). Through its 3 N, Zr2 shares edges with 2 Zr, and corners with 11 Zr (Zr–N–Zr 88 to 180°).", "No lower state came from starting with parallel spins."]}, "run_times": {"relaxation_and_ground_state": ["The learned potential PET-MAD, first guess at the structure, which DFT may not use (11 atoms): 11 s on 4 vCPUs (Intel Xeon).", "r²SCAN single point, 2 runs (11 atoms): 10 s (192 k-points, light settings) and 12 s (50 k-points, spin-polarised) on 4 vCPUs (AMD EPYC).", "r²SCAN single point, 3 runs (11 atoms): from 9 s (192 k-points, spin-polarised, light settings) to 14 s (480 k-points) on 16 vCPUs, summing to 33 s.", "r²SCAN relaxation (11 atoms, 192 k-points, 6 steps): 12 s on 16 vCPUs (AMD EPYC).", "r²SCAN single point with band energies (11 atoms, 240 k-points, bands at 326 k-points): 20 s on 16 vCPUs (AMD EPYC).", "Together these used 20 vCPU-minutes."]}}